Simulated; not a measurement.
{"formula": "CsNaTcBr6", "space_group": "P-31c", "property": "orbital make-up of the electronic states", "method": {"name": "r²SCAN+rVV10, with Löwdin's projections of the states", "program": "our DFT code", "known_error": "In our tests on 61 crystals, our DFT code and VASP agreed within 0.05 eV on a centre and 1 point on a share nine times in ten, but another choice of orbitals often changes a share by 10 to 60% of itself, and typically moves a centre by 0.1 eV, or by 0.3 for an early metal's d and 0.7 for a metal's p."}, "notes": ["Our DFT code projects the states on free atoms' orbitals, made orthogonal by Löwdin's method, and our own script averages over energy, so counts and shares are approximate.", "A shell's centre is the mean energy of the middle 80% of its filled states, over all its element's atoms, and its marks are the means around their 10% and 90% points. Its count includes its share of the bonds, so a formally empty shell has one too.", "Energies are from the valence-band top, and states are counted down to −12 eV, or −17 for Cs 5p and Br 4p. A shell may have gaps between its marks, so its centre is a mean and needn't be a level. Weight in a distant band can pull a mark far out, and the centre too.", "The shares of the highest filled and the lowest empty state are means over any states that are degenerate with them. Those within 0.3 eV can differ, since a flatter band nearby can outweigh that state.", "The rest of the states lies in shells that aren't named, such as most elements' outer s, or in no orbital, as between the atoms. Most metals' empty p shells aren't projected on, so their neighbours' counts and shares take in part of that weight.", "The empty d shell of Cs isn't projected on, so the other atoms' shares take in part of that weight.", "These states are calculated without spin–orbit coupling, which would split Br 4p and Cs 5p.", "The remaining notes are on the crystal's structure and ground state.", "Without a U, the gap in r²SCAN+rVV10 of a compound with moments on an open d shell can be several times too narrow.", "r²SCAN+rVV10 can choose the wrong magnetic order, or give one to a crystal that really has none."], "structure": {"cell": {"a": 7.093, "c": 15.638}, "sites": [["Cs", "2b", 0, 0, 0], ["Na", "2c", "1/3", "2/3", 0.25], ["Tc", "2d", "2/3", "1/3", 0.25], ["Br", "12i", 0.0398, 0.3832, 0.6558]], "relaxed_in": "r²SCAN+rVV10", "starting_structure": "a calculated one from the Alexandria database"}, "values": {"filled_shells": {"Cs 5p": {"electrons_per_atom": 6.0, "centre_eV": -6.83, "lower_mark_eV": -6.9, "upper_mark_eV": -6.7}, "Tc 4d": {"electrons_per_atom": 5.3, "centre_eV": -2.56, "lower_mark_eV": -3.5, "upper_mark_eV": -0.2}, "Br 4p": {"electrons_per_atom": 5.4, "centre_eV": -1.43, "lower_mark_eV": -3.3, "upper_mark_eV": -0.2}}, "shares_within_0.3_eV_of_the_valence_band_top_percent": {"Br 4p": 81, "Tc 4d": 18, "the rest": 1}, "shares_within_0.3_eV_of_the_conduction_band_bottom_percent": {"Tc 4d": 78, "Br 4p": 19, "the rest": 3}, "shares_of_the_highest_filled_state_percent": {"Br 4p": 66, "Tc 4d": 33, "the rest": 1}, "shares_of_the_lowest_empty_state_percent": {"Tc 4d": 80, "Br 4p": 16, "the rest": 3}}, "ground_state": {"method": "r²SCAN+rVV10", "program": "our DFT code", "energy_above_hull_meV_per_atom": 77, "magnetic_order": "antiferromagnetic"}, "notes_on_the_results": {"notes": ["The highest energy at which Cs 5p holds most of the states is −6.76 eV, and the next band begins 3.05 eV above that."]}, "run_times": {"this_property": ["Our DFT code, r²SCAN+rVV10 single point with density of states (36 atoms, 36 k-points, 160-point k-mesh for the density of states, spin-polarised): 11 min on 16 vCPUs (Intel Xeon)."]}}